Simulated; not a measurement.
{"formula": "Hf3O3N2", "space_group": "Cm", "property": "point defect", "of": {"defect": "Ce on Hf's site", "site": ["Hf", "2a", 0.055, 0, 0.6908]}, "method": {"name": "r²SCAN supercell at one k-point, searched from several starting structures in PBEsol, corrected for its size, and set against HSE06's band edges", "program": "VASP 6.6.1, with our DFT code for the band edges and the permittivity, and pydefect 0.10.1 for the correction", "known_error": "Levels of a 4f shell weren't checked against measurement, but in r²SCAN Eu's lay 1.1 and 2.9 eV nearer the valence band, in two crystals, than an empirical model of spectra puts them; formation energies were 0.5 eV off for Schottky and Frenkel pairs, nearly all in halides, and a like calculation of neutral oxygen vacancies was 0.8 eV off."}, "notes": ["The remaining notes are on the crystal's structure and ground state.", "The gap in r²SCAN is typically 20 to 30% too narrow, by our tests."], "caution": "Some of these results are doubtful; see the notes after them.", "structure": {"cell": {"a": 10.568, "b": 3.988, "c": 10.609, "beta": 90.64}, "sites": [["Hf", "2a", 0, 0, 0], ["Hf", "2a", 0.0063, 0, 0.3844], ["Hf", "2a", 0.055, 0, 0.6908], ["Hf", "2a", 0.6798, 0, 0.1912], ["Hf", "2a", 0.7188, 0, 0.4992], ["Hf", "2a", 0.7263, 0, 0.8844], ["O", "2a", 0.1095, 0, 0.1823], ["O", "2a", 0.5532, 0, 0.0202], ["O", "2a", 0.6149, 0, 0.6883], ["O", "2a", 0.8179, 0, 0.3276], ["O", "2a", 0.9054, 0, 0.8198], ["O", "2a", 0.9073, 0, 0.5551], ["N", "2a", 0.1588, 0, 0.8652], ["N", "2a", 0.1623, 0, 0.5205], ["N", "2a", 0.5637, 0, 0.3606], ["N", "2a", 0.8168, 0, 0.0552]], "relaxed_in": "r²SCAN", "starting_structure": "a calculated one from the Alexandria database"}, "values": {"host_band_gap_eV": 4.55, "stable_charges": null, "transition_levels": [{"charges": "-2/-3", "above_valence_band_eV": null, "below_conduction_band_eV": null}, {"charges": "-3/-4", "above_valence_band_eV": 4.48, "below_conduction_band_eV": 0.07}], "formation_energy_with_fermi_level_at_valence_band_top_eV": {"-2": null, "-3": 13.32, "-4": 17.79}, "formation_energy_with_fermi_level_in_mid_gap_eV": null, "growth_for_these_energies": {"favours_the_defect": "most", "chemical_potentials_from_elements_at_0_K_eV": {"Ce": -3.33, "Hf": -3.06}, "in_equilibrium_with": ["the phases into which the crystal would decompose, in its place", "N₂ gas at 1000 K and 1 bar", "solid HfO₂ from the Materials Project", "solid Hf₂ON₂ from the Materials Project", "solid Ce₂Hf₂O₇ (structure by analogy)"]}, "unpaired_electrons": {"-3": null, "-4": 2}}, "ground_state": {"method": "r²SCAN", "program": "our DFT code", "energy_above_hull_meV_per_atom": 58, "magnetic_order": "none"}, "notes_on_the_results": {"notes": ["Charges from +2 to −4 were calculated, in a supercell of 80 atoms whose images lie 10.6 Å apart. There, at one mean-value k-point, away from Γ, VASP relaxed 30 defect structures with PBEsol, and then, with r²SCAN, the best at each charge that the defect held. A relaxation stops, often at its first step in the second functional, once it is predicted to gain under 4 meV more in the first or 8 meV in the second, and that gain is counted. One that runs out of steps may have up to 50 meV left. The size correction (after Kumagai and Oba) uses a static permittivity of 13 to 22 by axis. Of three sites it is on the one that is lowest at a charge of 0, by 0.11 and 0.12 eV in PBEsol. Its other charges were started only there, and on another site its levels may differ. Of the six sites that Hf has, only three were calculated.", "Aligned by the mean electrostatic potential, HSE06's valence-band top lies 0.50 eV below r²SCAN's, and its conduction-band bottom 0.33 eV above r²SCAN's, whose gap is 3.72 eV with the supercell's settings. These values leave out spin–orbit coupling, which narrows the ground state's gap by 0.02 eV. Unless it is said below, a deep level stays put while those edges move, so its depth changes by that edge's shift.", "The level (−2/−3) isn't given: a further hole may well be held like the one before it, but this method can't show how deeply. Whatever that state's energy, the charges −1 and −3 cross 4.44 eV above the valence-band top and 0.11 eV below the conduction-band bottom.", "At a charge of 0, it has 4 O at 2.19 to 2.26 Å and 2 N at 2.26 Å, where Hf had 4 O at 2.10 Å and 2 N at 2.14 Å. At a charge of −1, with one unpaired electron and 94% of the atoms' spin on one Ce, it has 4 O at 2.24 to 2.33 Å and 2 N at 2.40 Å, where Hf had 4 O at 2.10 Å and 2 N at 2.14 Å. At a charge of −3, with three unpaired electrons and 53% of the atoms' spin on one Ce, it has 4 O at 2.27 to 2.48 Å and 2 N at 2.43 Å, where Hf had 4 O at 2.10 Å and 2 N at 2.14 Å, and lies 0.3 Å off the site, and one O atom has moved 0.8 Å off its site. At a charge of −4, with two unpaired electrons and 64% of the atoms' spin on one Ce, it has 4 O at 2.27 to 2.51 Å and 2 N at 2.44 Å, where Hf had 4 O at 2.10 Å and 2 N at 2.14 Å, and lies 0.3 Å off the site, and one O atom has moved 0.8 Å off its site. At a charge of +1 the defect has the localised hole. 35% of its orbital is on one N, with 22% on one Ce nearby. The N's 3 bonds to Hf, of 2.14 to 2.22 Å, lengthen by 0.06 Å, and its bond to Ce, of 2.26 Å, lengthens by 0.01 Å.", "These energies put the crystal 39 meV per atom above its competing phases of other formulas, so it is taken as level with them, which narrows the chemical potentials' range or fixes them.", "The following capture's numbers are only for information, and aren't settled, since the energy of one of its two charges isn't. At a charge of −1 the defect can capture a hole from the valence-band top, which frees 3.00 eV. The atoms then move, by 1.3 amu^½ Å in mass-weighted distance, and give 0.82 eV to phonons, so the emission peaks at 2.19 eV. Of that relaxation, 0.25 eV is the correction for the cell's size, mostly for the ions' polarisation beyond it. The motion and its forces are only those within the cell. By the forces that set off that motion, the phonons' mean energy is 76 meV, and so the Huang–Rhys factor is 11. That makes the band 0.59 eV wide at half its height in the cold, and 0.62 eV at 300 K. The two states' parabolas cross 1.5 eV up, which is the classical barrier to capture without light. Any error in HSE06's gap passes into these energies.", "Where Ce has a partly filled d or f shell, its levels are less sure, since r²SCAN misplaces such a shell. The spin isn't settled, since with one unpaired electron the charge of −3 lies only about 0.01 eV higher than with three. Spin–orbit coupling is left out, though it is strong in the f shell of Ce. That near the conduction-band bottom, and at so high a charge, (−3/−4) may not lie in the gap at all, given the error of the correction for the cell's size.", "These further numbers aren't settled. A state at a charge of −2 isn't counted, since some of the charge is in a band. If it is counted, then by r²SCAN's own states, at +2, +1, 0, −1, −2, −3 and −4, without the trapped one, the metastable (−2/−3) lies 0.58 eV below the conduction-band bottom. A carrier in a wide orbital is counted from its band edge there, and moves with it from r²SCAN to HSE06. The energy of so spread an electron depends on the cell. At its one k-point, the perfect crystal's lowest empty level lies 0.22 eV above the conduction-band bottom.", "Whether a charge more positive than −2 is stable isn't known, since that turns on an energy that this method can't give.", "These numbers aren't settled, and are only for information. The charges that came out stable are +1, 0, −1, −3 and −4. With the Fermi level at the valence-band top, the formation energy came out at 4.98 eV at a charge of +2, 1.08 eV at +1, 1.44 eV at 0, 4.44 eV at −1 and 13.07 eV or less at −2. A bound isn't a run's energy, but that of the next charge with a weakly bound carrier added. A localised carrier's energy is from an orbital of the distorted cell without it, and moves with its band edge from r²SCAN to HSE06. Counted from the valence-band top, the runs put the level (+1/0) at 0.36 eV, the level (0/−1) at 3.00 eV and the level (−1/−3) at 4.44 eV. In mid-gap the formation energy came out at 1.44 eV.", "N₂ and O₂ are taken as no richer than at 1000 K and 1 bar, and all else is at 0 K. With the Fermi level less than 0.11 eV below the conduction-band bottom its energy is below zero, so it would form until it had pushed the Fermi level back.", "The level (−3/−4) lies inside r²SCAN's own conduction band, and would leave the gap if it moved with that edge to HSE06's. Each charge's spin was chosen at a k-point that splits degenerate levels, and in PBEsol unless another came close there, so a higher one may be the true one. An electron that might trap itself beside it wasn't sought. Only the nearest neighbours are listed, so longer bonds may be left out. HSE06 often makes so wide a gap too narrow, by a few tenths of an eV or, in the widest, by over 2 eV, so levels may lie further from one edge or both than is given, and one just inside the true gap may be missed. The edges' error also passes into the formation energies of charged states, and of those with a shallow or localised carrier.", "The remaining notes are on the crystal's structure and ground state.", "The crystal lies 58 meV per atom above another structure of this formula, one from our own calculations in space group Cmc2_1."]}, "run_times": {"this_property": ["Our DFT code, r²SCAN single point (16 atoms, 48 k-points): 26 s on 4 vCPUs (Intel Xeon).", "Our DFT code, HSE06 single point with band energies (16 atoms, 24 k-points, bands at 5 k-points): 3.0 min on 16 vCPUs (Intel Xeon).", "Our DFT code, r²SCAN single point with band energies (16 atoms, 96 k-points, bands at 4 k-points): 47 s on 4 vCPUs (Intel Xeon).", "Our DFT code, r²SCAN DFPT Γ-point phonons, permittivity and Born charges with their ground state (16 atoms, 48 k-points, further k-points of its own for the field's response): 94 s on 16 vCPUs (Intel Xeon).", "pydefect, finite-size charge corrections, 36 runs: 1 to 5 s each on 4 vCPUs, summing to 1.7 min.", "Its runs, timed or not, include those on the perfect crystal, and any on an element, but not those behind its hull of competing phases."]}}